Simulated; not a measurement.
{"material": "monolayer MoSe₂ on CoSi₂(111)", "family": "contacts to monolayer semiconductors", "design": {"channel": "MoSe2", "contact": "CoSi2", "face": null}, "system": "monolayer MoSe₂ on CoSi₂(111)", "channel": "MoSe₂", "contact": "CoSi₂", "contact_structure": "fluorite", "contact_face": "(111)", "method": "One unstrained sheet on a slab of the contact, relaxed in r²SCAN+rVV10 by our DFT code, with 0.1 eV of Gaussian smearing, from a structure that the learned potential PET-MAD had chosen and relaxed. The free sheet's HSE06 band edges, with spin–orbit shifts from r²SCAN in VASP, are placed by the electrostatic potential at the sheet's innermost atoms. The values are the cells' weighted mean.", "check_against_measurements": {"summary": "Against published spectra of 18 monolayers on clean conductors (such as those of Bruix et al.), hole barriers were 0.20 eV off (root mean square, and 0.64 at worst), and the change from one channel to another 0.13 eV off, while three monolayer transistors' electron barriers (Xing et al. and Liu et al.) were 0.16 to 0.63 eV under the calculated ones. The change from one contact to another is much less sure: in those spectra it was 0.23 eV off, no better than predicting no change (0.20), and in devices, mostly of thicker flakes that were calculated as one sheet, it was 0.34 eV off against 0.42, a gain that rests on one laboratory's series, with only 5 of 14 large calculated changes measured at half their size or more. One more measured contact gave no result, as its relaxation didn't settle. A later comparison, with one spectrum each of MoSSe, WSSe, PtTe₂, phosphorene, arsenene and PbI₂ (such as that of Sakano et al.), was worse: their hole barriers were 0.38 eV off (0.73 for phosphorene), and a change of channel 0.41 eV, against 0.73 for predicting none. Beyond those, only the dichalcogenides of Mo and W, PtSe₂, InSe and GaSe were compared. The other properties, the metallic compounds and most of the other contacts weren't.", "properties": {"electron barrier": {"bar": "missed, with an error of 0.23 eV in a change of contact in spectra, against 0.20 for predicting no change, though it met the bar in devices and, over all the spectra, for a change of channel", "least_change_taken_as_resolved": "0.45 eV"}, "hole barrier": {"bar": "missed, with an error of 0.23 eV in a change of contact in spectra, against 0.20 for predicting no change, though it met the bar in devices and, over all the spectra, for a change of channel", "least_change_taken_as_resolved": "0.45 eV"}}, "failed": {"a barrier's change between two contacts, against spectra": "an error in a change of 0.23 eV, against a bar of 0.40 and 0.20 for predicting no change, though it beat that against devices"}}, "limits": "This is an ideal, clean and static contact to an undoped sheet, unlike a metal that is evaporated straight onto one. The free sheet's edges are moved rigidly, which leaves out the contact's screening of the gap and the mixing of their states. Barriers read from transistors can be far lower. Only pure Fe, Co and Ni have spin, and no charge density wave is looked for. The sheet can shift one thin slab's work function by up to about 0.3 eV.", "definitions": "The electron barrier is the sheet's conduction edge less the Fermi level, and the hole barrier the Fermi level less its valence edge. The spacing is between the two facing planes of atoms. The work of separation parts the two without letting either relax.", "free_sheet": {"structure": "2H", "lattice_A": [3.304, 3.304], "ionisation_energy_eV": 5.622, "electron_affinity_eV": 3.817}, "values": {"electron_barrier_eV": 1.172, "hole_barrier_eV": 0.633, "work_function_of_slab_underside_eV": 5.269, "vacuum_level_change_on_adding_sheet_eV": -0.274, "rigid_work_of_separation_J_per_m2": 0.409, "spacing_between_outer_planes_A": 3.036}, "cells": [{"contact_thickness": "9 planes", "contact_strains": [-0.0017, -0.0017], "area_A2": 85.07, "weight": 0.5, "values": {"electron_barrier_eV": 1.198, "hole_barrier_eV": 0.607, "work_function_of_slab_underside_eV": 5.321, "vacuum_level_change_on_adding_sheet_eV": -0.299, "rigid_work_of_separation_J_per_m2": 0.406, "spacing_between_outer_planes_A": 3.015}, "largest_force_eV_per_A": 0.012, "structure_from_learned_potential": {"cell_A": [[9.911, 0.0, 0.0], [-4.955, 8.583, 0.0], [0.0, 0.0, 28.132]], "symbols": ["Mo", "Se", "Se", "Mo", "Se", "Se", "Mo", "Se", "Se", "Mo", "Se", "Se", "Mo", "Se", "Se", "Mo", "Se", "Se", "Mo", "Se", "Se", "Mo", "Se", "Se", "Mo", "Se", "Se", "Si", "Si", "Si", "Si", "Si", "Si", "Si", "Co", "Co", "Co", "Co", "Co", "Co", "Co", "Si", "Si", "Si", "Si", "Si", "Si", "Si", "Si", "Si", "Si", "Si", "Si", "Si", "Si", "Co", "Co", "Co", "Co", "Co", "Co", "Co", "Si", "Si", "Si", "Si", "Si", "Si", "Si", "Si", "Si", "Si", "Si", "Si", "Si", "Si", "Co", "Co", "Co", "Co", "Co", "Co", "Co", "Si", "Si", "Si", "Si", "Si", "Si", "Si"], "positions_A": [[5.866, 4.646, 19.466], [5.863, 6.551, 21.126], [5.863, 6.55, 17.811], [4.211, 7.501, 19.467], [4.215, 9.411, 21.123], [4.211, 9.406, 17.812], [2.56, 10.365, 19.47], [2.562, 12.274, 21.124], [2.561, 12.27, 17.812], [9.164, 4.647, 19.46], [9.162, 6.55, 21.125], [9.164, 6.558, 17.814], [7.511, 7.506, 19.465], [7.512, 9.415, 21.122], [7.522, 9.416, 17.811], [5.862, 10.365, 19.458], [5.862, 12.273, 21.116], [5.862, 12.276, 17.802], [12.471, 4.645, 19.46], [12.469, 6.547, 21.125], [12.467, 6.554, 17.814], [10.816, 7.506, 19.471], [10.819, 9.413, 21.132], [10.821, 9.412, 17.824], [9.169, 10.367, 19.469], [9.166, 12.276, 21.123], [9.174, 12.275, 17.812], [0.004, -0.003, 14.428], [3.537, 1.225, 14.426], [0.709, 3.674, 14.431], [-2.124, 6.125, 14.427], [7.082, 2.452, 14.424], [4.248, 4.902, 14.427], [1.417, 7.35, 14.423], [2.83, 3.264, 13.806], [6.37, 4.491, 13.803], [3.544, 6.945, 13.804], [5.663, 0.812, 13.808], [0.003, 5.712, 13.806], [-2.83, 8.166, 13.805], [-0.706, 2.041, 13.806], [1.416, 1.628, 13.026], [4.954, 2.857, 13.025], [2.128, 5.308, 13.025], [-0.707, 7.758, 13.026], [-1.416, 4.084, 13.024], [5.665, 6.534, 13.021], [7.79, 0.406, 13.026], [3.54, 6.948, 11.51], [-2.832, 8.174, 11.51], [-0.708, 2.044, 11.51], [6.371, 4.496, 11.51], [5.663, 0.817, 11.51], [2.832, 3.27, 11.51], [0.0, 5.722, 11.51], [1.416, 1.635, 10.723], [4.956, 2.861, 10.723], [2.124, 5.313, 10.723], [-0.708, 7.766, 10.723], [-1.416, 4.087, 10.723], [5.663, 6.54, 10.723], [7.787, 0.409, 10.723], [0.0, 0.0, 9.931], [3.54, 1.226, 9.931], [0.708, 3.678, 9.931], [-2.124, 6.131, 9.931], [7.079, 2.452, 9.931], [4.248, 4.905, 9.931], [1.416, 7.357, 9.931], [2.124, 5.313, 8.413], [5.663, 6.54, 8.413], [7.787, 0.409, 8.413], [4.956, 2.861, 8.413], [-0.708, 7.766, 8.413], [1.416, 1.635, 8.413], [-1.416, 4.087, 8.413], [0.0, 0.0, 7.623], [3.54, 1.226, 7.623], [0.708, 3.678, 7.623], [-2.124, 6.131, 7.623], [7.079, 2.452, 7.623], [4.248, 4.905, 7.623], [1.416, 7.357, 7.623], [3.54, 6.948, 7.0], [-2.832, 8.174, 7.0], [-0.708, 2.044, 7.0], [6.371, 4.496, 7.0], [5.663, 0.817, 7.0], [2.832, 3.27, 7.0], [0.0, 5.722, 7.0]]}, "structure_after_dft": {"cell_A": [[9.911, 0.0, 0.0], [-4.955, 8.583, 0.0], [0.0, 0.0, 28.132]], "symbols": ["Mo", "Se", "Se", "Mo", "Se", "Se", "Mo", "Se", "Se", "Mo", "Se", "Se", "Mo", "Se", "Se", "Mo", "Se", "Se", "Mo", "Se", "Se", "Mo", "Se", "Se", "Mo", "Se", "Se", "Si", "Si", "Si", "Si", "Si", "Si", "Si", "Co", "Co", "Co", "Co", "Co", "Co", "Co", "Si", "Si", "Si", "Si", "Si", "Si", "Si", "Si", "Si", "Si", "Si", "Si", "Si", "Si", "Co", "Co", "Co", "Co", "Co", "Co", "Co", "Si", "Si", "Si", "Si", "Si", "Si", "Si", "Si", "Si", "Si", "Si", "Si", "Si", "Si", "Co", "Co", "Co", "Co", "Co", "Co", "Co", "Si", "Si", "Si", "Si", "Si", "Si", "Si"], "positions_A": [[5.871, 4.646, 19.242], [5.866, 6.551, 20.902], [5.864, 6.551, 17.573], [4.212, 7.501, 19.246], [4.217, 9.411, 20.902], [4.206, 9.402, 17.585], [2.562, 10.367, 19.252], [2.569, 12.28, 20.902], [2.564, 12.275, 17.582], [9.171, 4.653, 19.239], [9.165, 6.554, 20.905], [9.167, 6.566, 17.585], [7.514, 7.508, 19.244], [7.512, 9.416, 20.901], [7.524, 9.412, 17.585], [5.862, 10.364, 19.235], [5.867, 12.274, 20.892], [5.864, 12.277, 17.581], [12.479, 4.642, 19.238], [12.475, 6.544, 20.905], [12.47, 6.554, 17.588], [10.822, 7.508, 19.257], [10.823, 9.415, 20.914], [10.824, 9.412, 17.597], [9.174, 10.365, 19.252], [9.173, 12.276, 20.901], [9.184, 12.272, 17.582], [0.008, -0.01, 14.572], [3.525, 1.227, 14.564], [0.708, 3.677, 14.584], [-2.139, 6.127, 14.574], [7.084, 2.469, 14.56], [4.256, 4.908, 14.574], [1.419, 7.344, 14.553], [2.828, 3.271, 13.887], [6.364, 4.497, 13.883], [3.545, 6.951, 13.893], [5.661, 0.817, 13.922], [-0.0, 5.714, 13.894], [-2.83, 8.168, 13.887], [-0.705, 2.046, 13.892], [1.415, 1.629, 13.127], [4.955, 2.861, 13.117], [2.129, 5.315, 13.123], [-0.709, 7.762, 13.116], [-1.422, 4.09, 13.121], [5.664, 6.538, 13.108], [7.787, 0.41, 13.118], [3.54, 6.948, 11.61], [-2.832, 8.174, 11.61], [-0.708, 2.044, 11.61], [6.371, 4.496, 11.61], [5.663, 0.817, 11.61], [2.832, 3.27, 11.61], [0.0, 5.722, 11.61], [1.416, 1.635, 10.822], [4.956, 2.861, 10.822], [2.124, 5.313, 10.822], [-0.708, 7.766, 10.822], [-1.416, 4.087, 10.822], [5.663, 6.54, 10.822], [7.787, 0.409, 10.822], [0.0, 0.0, 10.022], [3.54, 1.226, 10.022], [0.708, 3.678, 10.022], [-2.124, 6.131, 10.022], [7.079, 2.452, 10.022], [4.248, 4.905, 10.022], [1.416, 7.357, 10.022], [2.124, 5.313, 8.524], [5.663, 6.54, 8.524], [7.787, 0.409, 8.524], [4.956, 2.861, 8.524], [-0.708, 7.766, 8.524], [1.416, 1.635, 8.524], [-1.416, 4.087, 8.524], [0.0, 0.0, 7.735], [3.54, 1.226, 7.735], [0.708, 3.678, 7.735], [-2.124, 6.131, 7.735], [7.079, 2.452, 7.735], [4.248, 4.905, 7.735], [1.416, 7.357, 7.735], [3.54, 6.948, 7.054], [-2.832, 8.174, 7.054], [-0.708, 2.044, 7.054], [6.371, 4.496, 7.054], [5.663, 0.817, 7.054], [2.832, 3.27, 7.054], [0.0, 5.722, 7.054]]}}, {"contact_thickness": "12 planes", "contact_strains": [-0.0017, -0.0017], "area_A2": 85.07, "weight": 0.5, "values": {"electron_barrier_eV": 1.145, "hole_barrier_eV": 0.66, "work_function_of_slab_underside_eV": 5.217, "vacuum_level_change_on_adding_sheet_eV": -0.25, "rigid_work_of_separation_J_per_m2": 0.412, "spacing_between_outer_planes_A": 3.056}, "largest_force_eV_per_A": 0.015, "structure_from_learned_potential": {"cell_A": [[9.911, 0.0, 0.0], [-4.955, 8.583, 0.0], [0.0, 0.0, 31.217]], "symbols": ["Mo", "Se", "Se", "Mo", "Se", "Se", "Mo", "Se", "Se", "Mo", "Se", "Se", "Mo", "Se", "Se", "Mo", "Se", "Se", "Mo", "Se", "Se", "Mo", "Se", "Se", "Mo", "Se", "Se", "Si", "Si", "Si", "Si", "Si", "Si", "Si", "Co", "Co", "Co", "Co", "Co", "Co", "Co", "Si", "Si", "Si", "Si", "Si", "Si", "Si", "Si", "Si", "Si", "Si", "Si", "Si", "Si", "Co", "Co", "Co", "Co", "Co", "Co", "Co", "Si", "Si", "Si", "Si", "Si", "Si", "Si", "Si", "Si", "Si", "Si", "Si", "Si", "Si", "Co", "Co", "Co", "Co", "Co", "Co", "Co", "Si", "Si", "Si", "Si", "Si", "Si", "Si", "Si", "Si", "Si", "Si", "Si", "Si", "Si", "Co", "Co", "Co", "Co", "Co", "Co", "Co", "Si", "Si", "Si", "Si", "Si", "Si", "Si"], "positions_A": [[5.862, 4.646, 22.551], [5.86, 6.551, 24.211], [5.86, 6.551, 20.897], [4.208, 7.502, 22.552], [4.212, 9.412, 24.209], [4.208, 9.407, 20.898], [2.557, 10.366, 22.555], [2.559, 12.275, 24.21], [2.558, 12.271, 20.898], [9.162, 4.647, 22.547], [9.16, 6.55, 24.21], [9.162, 6.558, 20.899], [7.509, 7.506, 22.551], [7.509, 9.415, 24.208], [7.518, 9.416, 20.897], [5.86, 10.366, 22.545], [5.859, 12.273, 24.202], [5.859, 12.276, 20.888], [12.468, 4.645, 22.546], [12.467, 6.548, 24.211], [12.464, 6.554, 20.899], [10.814, 7.506, 22.557], [10.816, 9.413, 24.217], [10.818, 9.413, 20.908], [9.166, 10.367, 22.555], [9.163, 12.276, 24.209], [9.17, 12.275, 20.898], [0.003, -0.004, 17.499], [3.537, 1.225, 17.497], [0.708, 3.673, 17.501], [-2.124, 6.124, 17.498], [7.082, 2.451, 17.494], [4.247, 4.902, 17.498], [1.416, 7.349, 17.494], [2.83, 3.263, 16.876], [6.369, 4.491, 16.874], [3.543, 6.944, 16.875], [5.662, 0.811, 16.879], [0.002, 5.711, 16.877], [-2.831, 8.165, 16.876], [-0.706, 2.041, 16.876], [1.416, 1.628, 16.098], [4.953, 2.856, 16.098], [2.127, 5.308, 16.098], [-0.708, 7.757, 16.099], [-1.417, 4.083, 16.096], [5.664, 6.534, 16.094], [7.789, 0.405, 16.099], [3.54, 6.948, 14.582], [-2.832, 8.174, 14.582], [-0.708, 2.044, 14.582], [6.371, 4.496, 14.582], [5.663, 0.817, 14.582], [2.832, 3.27, 14.582], [0.0, 5.722, 14.582], [1.416, 1.635, 13.801], [4.956, 2.861, 13.801], [2.124, 5.313, 13.801], [-0.708, 7.766, 13.801], [-1.416, 4.087, 13.801], [5.663, 6.54, 13.801], [7.787, 0.409, 13.801], [0.0, 0.0, 13.02], [3.54, 1.226, 13.02], [0.708, 3.678, 13.02], [-2.124, 6.131, 13.02], [7.079, 2.452, 13.02], [4.248, 4.905, 13.02], [1.416, 7.357, 13.02], [2.124, 5.313, 11.498], [5.663, 6.54, 11.498], [7.787, 0.409, 11.498], [4.956, 2.861, 11.498], [-0.708, 7.766, 11.498], [1.416, 1.635, 11.498], [-1.416, 4.087, 11.498], [0.0, 0.0, 10.717], [3.54, 1.226, 10.717], [0.708, 3.678, 10.717], [-2.124, 6.131, 10.717], [7.079, 2.452, 10.717], [4.248, 4.905, 10.717], [1.416, 7.357, 10.717], [3.54, 6.948, 9.93], [-2.832, 8.174, 9.93], [-0.708, 2.044, 9.93], [6.371, 4.496, 9.93], [5.663, 0.817, 9.93], [2.832, 3.27, 9.93], [0.0, 5.722, 9.93], [0.708, 3.678, 8.412], [4.248, 4.905, 8.412], [1.416, 7.357, 8.412], [3.54, 1.226, 8.412], [-2.124, 6.131, 8.412], [-4.956, 8.583, 8.412], [7.079, 2.452, 8.412], [3.54, 6.948, 7.624], [-2.832, 8.174, 7.624], [-0.708, 2.044, 7.624], [6.371, 4.496, 7.624], [5.663, 0.817, 7.624], [2.832, 3.27, 7.624], [0.0, 5.722, 7.624], [2.124, 5.313, 7.0], [5.663, 6.54, 7.0], [7.787, 0.409, 7.0], [4.956, 2.861, 7.0], [-0.708, 7.766, 7.0], [1.416, 1.635, 7.0], [-1.416, 4.087, 7.0]]}, "structure_after_dft": {"cell_A": [[9.911, 0.0, 0.0], [-4.955, 8.583, 0.0], [0.0, 0.0, 31.217]], "symbols": ["Mo", "Se", "Se", "Mo", "Se", "Se", "Mo", "Se", "Se", "Mo", "Se", "Se", "Mo", "Se", "Se", "Mo", "Se", "Se", "Mo", "Se", "Se", "Mo", "Se", "Se", "Mo", "Se", "Se", "Si", "Si", "Si", "Si", "Si", "Si", "Si", "Co", "Co", "Co", "Co", "Co", "Co", "Co", "Si", "Si", "Si", "Si", "Si", "Si", "Si", "Si", "Si", "Si", "Si", "Si", "Si", "Si", "Co", "Co", "Co", "Co", "Co", "Co", "Co", "Si", "Si", "Si", "Si", "Si", "Si", "Si", "Si", "Si", "Si", "Si", "Si", "Si", "Si", "Co", "Co", "Co", "Co", "Co", "Co", "Co", "Si", "Si", "Si", "Si", "Si", "Si", "Si", "Si", "Si", "Si", "Si", "Si", "Si", "Si", "Co", "Co", "Co", "Co", "Co", "Co", "Co", "Si", "Si", "Si", "Si", "Si", "Si", "Si"], "positions_A": [[5.868, 4.647, 22.296], [5.862, 6.552, 23.955], [5.861, 6.552, 20.626], [4.208, 7.501, 22.299], [4.214, 9.412, 23.954], [4.204, 9.401, 20.637], [2.56, 10.368, 22.304], [2.566, 12.28, 23.954], [2.561, 12.275, 20.634], [9.167, 4.654, 22.292], [9.161, 6.555, 23.957], [9.162, 6.567, 20.638], [7.51, 7.51, 22.297], [7.51, 9.418, 23.953], [7.522, 9.414, 20.636], [5.86, 10.366, 22.288], [5.864, 12.275, 23.944], [5.861, 12.279, 20.633], [12.476, 4.644, 22.29], [12.471, 6.545, 23.957], [12.466, 6.555, 20.639], [10.818, 7.509, 22.309], [10.82, 9.416, 23.965], [10.821, 9.413, 20.649], [9.171, 10.367, 22.304], [9.17, 12.278, 23.954], [9.181, 12.275, 20.634], [0.004, -0.004, 17.584], [3.526, 1.227, 17.576], [0.709, 3.677, 17.603], [-2.132, 6.128, 17.583], [7.084, 2.466, 17.571], [4.252, 4.905, 17.585], [1.419, 7.346, 17.564], [2.828, 3.269, 16.909], [6.366, 4.498, 16.903], [3.546, 6.951, 16.91], [5.661, 0.817, 16.93], [0.002, 5.716, 16.913], [-2.832, 8.168, 16.907], [-0.707, 2.048, 16.912], [1.414, 1.632, 16.173], [4.953, 2.862, 16.168], [2.128, 5.312, 16.172], [-0.71, 7.762, 16.169], [-1.419, 4.091, 16.169], [5.664, 6.538, 16.16], [7.789, 0.41, 16.17], [3.54, 6.948, 14.636], [-2.832, 8.174, 14.636], [-0.708, 2.044, 14.636], [6.371, 4.496, 14.636], [5.663, 0.817, 14.636], [2.832, 3.27, 14.636], [0.0, 5.722, 14.636], [1.416, 1.635, 13.861], [4.956, 2.861, 13.861], [2.124, 5.313, 13.861], [-0.708, 7.766, 13.861], [-1.416, 4.087, 13.861], [5.663, 6.54, 13.861], [7.787, 0.409, 13.861], [0.0, 0.0, 13.126], [3.54, 1.226, 13.126], [0.708, 3.678, 13.126], [-2.124, 6.131, 13.126], [7.079, 2.452, 13.126], [4.248, 4.905, 13.126], [1.416, 7.357, 13.126], [2.124, 5.313, 11.56], [5.663, 6.54, 11.56], [7.787, 0.409, 11.56], [4.956, 2.861, 11.56], [-0.708, 7.766, 11.56], [1.416, 1.635, 11.56], [-1.416, 4.087, 11.56], [0.0, 0.0, 10.826], [3.54, 1.226, 10.826], [0.708, 3.678, 10.826], [-2.124, 6.131, 10.826], [7.079, 2.452, 10.826], [4.248, 4.905, 10.826], [1.416, 7.357, 10.826], [3.54, 6.948, 10.039], [-2.832, 8.174, 10.039], [-0.708, 2.044, 10.039], [6.371, 4.496, 10.039], [5.663, 0.817, 10.039], [2.832, 3.27, 10.039], [0.0, 5.722, 10.039], [0.708, 3.678, 8.517], [4.248, 4.905, 8.517], [1.416, 7.357, 8.517], [3.54, 1.226, 8.517], [-2.124, 6.131, 8.517], [-4.956, 8.583, 8.517], [7.079, 2.452, 8.517], [3.54, 6.948, 7.761], [-2.832, 8.174, 7.761], [-0.708, 2.044, 7.761], [6.371, 4.496, 7.761], [5.663, 0.817, 7.761], [2.832, 3.27, 7.761], [0.0, 5.722, 7.761], [2.124, 5.313, 7.091], [5.663, 6.54, 7.091], [7.787, 0.409, 7.091], [4.956, 2.861, 7.091], [-0.708, 7.766, 7.091], [1.416, 1.635, 7.091], [-1.416, 4.087, 7.091]]}}], "run_times": ["starting structure from the learned potential PET-MAD, 2 runs (90 to 111 atoms): 45 to 54 s each on 16 vCPUs (AMD EPYC).", "r²SCAN+rVV10 relaxation in our DFT code (90 atoms): 470 s on 16 vCPUs (AMD EPYC).", "r²SCAN+rVV10 single point in our DFT code, 2 runs (90 to 111 atoms): 100 to 203 s each on 60 vCPUs (AMD EPYC).", "r²SCAN+rVV10 single points on the whole and its two parts in our DFT code (90 atoms): 161 s on 16 vCPUs (Intel Xeon).", "r²SCAN+rVV10 relaxation in our DFT code (111 atoms): 316 s on 60 vCPUs (AMD EPYC).", "r²SCAN+rVV10 single points on the whole and its two parts in our DFT code (111 atoms): 75 s on 60 vCPUs (AMD EPYC)."]}